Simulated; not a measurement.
{"formula": "K4IrO4", "space_group": "C2/m", "property": "lattice thermal conductivity", "of": {"temperature_K": 300}, "method": {"name": "the phonons' Boltzmann equation with three-phonon, four-phonon and isotope scattering but none by spins, and wave-like tunnelling between branches, on forces from r²SCAN", "program": "The DFT code, phono3py 4.13 and FourPhonon 1.3, with our own scripts for the force constants", "known_error": "In our test of r²SCAN near 300 K on 7 crystals with such strongly damped phonons, it was typically a factor of 1.4 from the measured value, and mostly too low. None of those was a metal or a magnet, or held hydrogen."}, "notes": ["The crystal is taken as perfectly ordered, and any mixing of its elements on one kind of site, as in a solid solution, would usually lower the conductivity, and greatly if their masses differ widely.", "The conductivity is a mean over directions, for the perfect lattice as it is at 0 K, whether or not that survives to this temperature.", "The force constants were fitted to the forces in 78 randomly displaced supercells, with Born charges found by perturbation theory with PBEsol+U, on the crystal as relaxed in that, with a U of 2.5 eV on Ir.", "The strongest bonds set the cubic forces' share, which says little of a loosely held atom.", "The carriers' medians are weighted by the heat that each mode carries, and that of the free path needn't be the product of the other two. These medians follow whichever modes still carry the heat, so more scattering can raise them.", "Branches are counted from the lowest at each wavevector.", "The phonons' mesh has 1,134 wavevectors, and a listed mode's share of the heat is that of all its equivalent wavevectors together. The modes nearest Γ also stand for the longer waves that the mesh misses, so their shares, and those of the lowest frequencies, depend on the mesh. The four-phonon rates are sampled at random, so the lifetime and share of a mode that is scattered mostly that way can be far off.", "Tunnelling between branches is in the conductivity, and is left out of the shares of the heat and of the medians.", "An element's sites are numbered in the order in which the structure lists them.", "The heat capacity and the diffusivity too are the vibrations' alone.", "Wavevectors q are in the reciprocal axes of the conventional cell.", "The values leave out spin–orbit coupling.", "The remaining notes are on the crystal's structure and ground state.", "With spin–orbit coupling a gap in r²SCAN is usually too narrow, so it needn't be nearer the real one than the gap without.", "The magnetic orders were compared without spin–orbit coupling, which is strong on Ir, and can change which is lowest.", "r²SCAN can choose the wrong magnetic order, or give one to a crystal that really has none."], "caution": "Some of these results are doubtful; see the notes after them.", "structure": {"cell": {"a": 9.13, "b": 6.313, "c": 6.134, "beta": 105.58}, "sites": [["K", "4i", 0.192, 0, 0.586], ["K", "4i", 0.3783, 0, 0.1382], ["Ir", "2a", 0, 0, 0], ["O", "8j", 0.1102, 0.2137, 0.1993]], "relaxed_in": "r²SCAN", "starting_structure": "a calculated one from the Materials Project"}, "values": {"conductivity_W_per_m_K": 1.6, "conductivity_by_axis_W_per_m_K": {"a": 1.3, "b": 1.9, "c": 1.5}, "principal_conductivities_W_per_m_K": [1.1, 1.8, 1.9], "isotopically_pure_conductivity_W_per_m_K": 1.6, "conductivity_in_100_nm_grains_W_per_m_K": 1.4, "conductivity_by_axis_within_one_100_nm_grain_W_per_m_K": {"a": 1.1, "b": 1.6, "c": 1.3}, "frequency_below_which_heat_is_carried_in_100_nm_grains_cm-1": {"50%": 56, "90%": 181}, "percent_of_heat_by_the_lowest_three_branches_in_100_nm_grains": 72, "lattice_thermal_diffusivity_mm2_per_s": 0.84, "isochoric_heat_capacity_MJ_per_m3_K": 1.9, "heat_carriers": {"median_free_path_nm": 9.1, "median_speed_km_per_s": 2.1, "median_lifetime_ps": 4.0, "percent_of_heat_capacity_that_carries_half_the_heat": 1.5}, "frequency_below_which_heat_is_carried_cm-1": {"50%": 49, "90%": 164}, "percent_of_heat_by_frequency_cm-1": {"0 to 50": 51, "50 to 100": 29, "100 to 150": 8, "150 to 200": 4, "200 to 250": 1, "250 to 300": 1, "300 to 350": 0, "350 to 400": 0, "over 400": 5}, "percent_of_heat_by_branch": {"1": 18, "2": 29, "3": 29, "4": 3, "5": 1, "6": 1, "7 to 27": 18}, "modes_that_carry_the_most_heat": [{"branch": 3, "at": "q = (0, 1/9, 0)", "equivalent_wavevectors": 2, "frequency_cm-1": 29, "speed_km_per_s": 4.8, "lifetime_ps": 22, "percent_of_heat": 2.9}, {"branch": 3, "at": "q = (0, 0, 1/9)", "equivalent_wavevectors": 2, "frequency_cm-1": 26, "speed_km_per_s": 4.3, "lifetime_ps": 21, "percent_of_heat": 2.3}, {"branch": 3, "at": "q = (1/7, 0, 0)", "equivalent_wavevectors": 2, "frequency_cm-1": 22, "speed_km_per_s": 4.3, "lifetime_ps": 25, "percent_of_heat": 2.3}, {"branch": 2, "at": "q = (1/7, 1/9, 0)", "equivalent_wavevectors": 4, "frequency_cm-1": 21, "speed_km_per_s": 2.8, "lifetime_ps": 26, "percent_of_heat": 2.0}, {"branch": 2, "at": "q = (0, 1/9, 1/9)", "equivalent_wavevectors": 4, "frequency_cm-1": 24, "speed_km_per_s": 2.8, "lifetime_ps": 23, "percent_of_heat": 1.8}, {"branch": 3, "at": "q = (1/7, 1/9, −1/9)", "equivalent_wavevectors": 4, "frequency_cm-1": 33, "speed_km_per_s": 4.1, "lifetime_ps": 10, "percent_of_heat": 1.6}, {"branch": 3, "at": "q = (0, 1/9, 1/9)", "equivalent_wavevectors": 4, "frequency_cm-1": 35, "speed_km_per_s": 4.1, "lifetime_ps": 8.6, "percent_of_heat": 1.5}, {"branch": 1, "at": "q = (0, 0, 1/9)", "equivalent_wavevectors": 2, "frequency_cm-1": 13, "speed_km_per_s": 2.0, "lifetime_ps": 58, "percent_of_heat": 1.4}], "heat_capacity_weighted_anharmonic_linewidth_percent_of_frequency": 5.2, "cubic_forces_at_classical_thermal_displacements_percent_of_harmonic": 22, "four_phonon_percent_of_heat_carrying_phonons_scattering": 15, "tunnelling_percent_of_conductivity": 15}, "ground_state": {"method": "r²SCAN", "program": "dft", "energy_above_hull_meV_per_atom": 0, "magnetic_order": "antiferromagnetic"}, "notes_on_the_results": {"notes": ["The direction of the lowest principal value lies 28° from a.", "The forces are those of the antiferromagnetic state that was calculated, at 0 K. Its spins then have less symmetry than the crystal, so the fit averages the force constants over their domains, and misses the harmonic forces by 0.5%. Heat that the spins carry is left out, and so is their scattering of phonons. That scattering would lower the lattice's part, above all where the spins are disordered. In our test at 300 K, MnF₂, MnO and MnTe, and NiO and Fe₂O₃ with a U, came out at 0.7 to 1.4 times their measured conductivities, but Cr₂O₃ at 3.4 times.", "The conductivity would be 18% higher without four-phonon scattering, and unchanged in the relaxation-time approximation.", "Our own correction for the longest sound waves, which phono3py's mesh samples poorly, gives 9% of the conductivity.", "The grains' walls are taken to scatter every phonon. The conductivity in grains includes 0.24 W/(m K) of tunnelling, which was calculated again with the walls' scattering added to the modes' widths. The values by axis within one grain include tunnelling.", "Tunnelling isn't calculated again for the mean values without four-phonon scattering and with one isotope of each element, but is held at 0.24 W/(m K).", "By the fitted force constants, the lowest optical mode at Γ is 108 cm⁻¹, with 72% of its kinetic energy on K (46% on K1 and 26% on K2) and 25% on Ir; and the lowest mode of the waves that double the cell, at q = (0, 0, 1/2), is 42 cm⁻¹, moving the atoms mostly along a, with 57% of its kinetic energy on Ir, 25% on K (23% on K2) and 19% on O. A mode can be low because its atoms are heavy, so these shares needn't show which atom is held most loosely.", "At 300 K its phonons are strongly damped. Heat then also shifts their frequencies, which is left out, and can change the value by a third or more.", "A separate calculation of its harmonic spectrum, by frozen waves, found no imaginary mode at its own wavevectors.", "The remaining notes are on the crystal's structure and ground state.", "Without a U, the gap in r²SCAN of a compound with moments on an open d shell can be several times too narrow."]}, "run_times": {"this_property": ["Drawing of randomly displaced supercells: 2 s on 4 vCPUs (AMD EPYC).", "r²SCAN single point, 82 runs (spin-polarised): from 16 s (54 atoms, 6 k-points) to 81 s (90 atoms, 12 k-points) on 16 vCPUs (AMD EPYC), summing to 48 min.", "PBEsol+U single point, 4 runs (18 atoms, spin-polarised): from 9 s (18 k-points, light settings) to 17 s (32 k-points) on 4 vCPUs (AMD EPYC), summing to 53 s.", "PBEsol+U single point, 2 runs (18 atoms, spin-polarised): 14 s (120 k-points) and 18 s (144 k-points) on 16 vCPUs (AMD EPYC).", "PBEsol+U search for the lowest filling of the orbitals, 2 runs (18 atoms, 8 k-points, spin-polarised, light settings): 7 to 8 s each on 4 vCPUs (AMD EPYC).", "PBEsol+U relaxation (18 atoms, 60 k-points, spin-polarised, 5 steps): 14 s on 16 vCPUs (AMD EPYC).", "PBEsol+U single point with band energies, 2 runs (18 atoms, 120 k-points, spin-polarised): 15 s (bands at 14 k-points) and 47 s (bands at 216 k-points) on 16 vCPUs (AMD EPYC).", "PBEsol+U DFPT permittivity and Born charges with their ground state (18 atoms, 72 k-points, further k-points of its own for the field's response, spin-polarised): 55 s on 16 vCPUs (AMD EPYC).", "phono3py and FourPhonon, phonon Boltzmann transport with three-phonon scattering and randomly sampled four-phonon processes, after a fit of force constants to given forces (9 atoms, 1,134 three-phonon q-points): 4.2 min on 16 vCPUs (AMD EPYC).", "Together these used 15 vCPU-hours."]}}